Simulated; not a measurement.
{"formula": "Hf2NbFe5B2", "space_group": "P4/mbm", "property": "relaxed structure and formation energy", "method": {"name": "r²SCAN", "program": "dft", "known_error": "On magnetic metals in our tests, it missed measured formation enthalpies by 0.08 eV per atom and volumes by 2% on average. Its competing phases and elements may have used any of our builds. Put on one zero, their energies agreed within 0.13 meV per atom in nine of ten, but about one magnetic run in fifty ended in another state."}, "notes": ["A learned potential took the relaxation's first steps, and DFT finished it. No distortion of lower symmetry was looked for, except any that an order of spins or orbitals brings, so the crystal may be unstable against one.", "The values with spin–orbit coupling rest on a further run, with no atom moved and the spins started along c. All the others leave it out.", "The hull is built from a list of measured and predicted phases of these elements, in the same method. Most of those were relaxed by a learned potential and then loosely by DFT, which in a few left the potential's cell as it was.", "In our tests the cohesive energies of 22 transition metals missed by 0.4 eV per atom on average, and a compound carries its elements' errors in proportion.", "The states at the Fermi level are averaged over about 0.1 eV.", "A label such as Fe1 counts that element's sites, in the structure's order.", "Our list of phases has no other structure of this formula, so none was compared.", "r²SCAN puts the magnetic metals Cr, Fe and Co too low in energy beside many of their compounds, so one that has been made can seem unstable, most of all where that element is among its competing phases. In our tests, the formation energies of CoSb, Co₂P, Zr₂Co, HfCo₂, FeGe, FeSi and Cr₃Si lay about 0.1 to 0.2 eV per atom above measured ones, but those of Pt's alloys with Cr or Fe (CrPt₃, FePt, FePt₃ and Fe₃Pt) lay about as far below.", "r²SCAN can give a metal moments that are too large, or that the real one lacks, and can choose the wrong order."], "caution": "Some of these results are doubtful; see the notes after them.", "structure": {"cell": {"a": 8.856, "c": 3.004}, "sites": [["Hf", "4g", 0.178, 0.678, 0], ["Nb", "2a", 0, 0, 0], ["Fe", "2c", 0, 0.5, 0.5], ["Fe", "8j", 0.0645, 0.224, 0.5], ["B", "4g", 0.3826, 0.8826, 0]], "relaxed_in": "r²SCAN", "before_relaxation": {"source": "a calculated one from the Alexandria database", "space_group": "P4/mbm", "cell": {"a": 8.911, "c": 2.998}, "sites": [["Hf", "4g", 0.175, 0.675, 0], ["Nb", "2a", 0, 0, 0], ["Fe", "2c", 0, 0.5, 0.5], ["Fe", "8j", 0.0689, 0.223, 0.5], ["B", "4g", 0.3807, 0.8807, 0]]}}, "values": {"formation_energy_eV_per_atom": -0.254, "energy_above_hull_meV_per_atom": 194, "cohesive_energy_eV_per_atom": 5.74, "band_gap_eV": 0.0, "states_at_fermi_level_per_eV_per_atom": 0.19, "unenhanced_sommerfeld_coefficient_mJ_per_K2_per_mol_of_atoms": 0.45, "density_g_per_cm3": 10.58, "volume_Å3_per_atom": 11.78, "magnetic_order": "ferromagnetic", "kind_of_order_is_decided_in_this_method": false, "net_moment_μB_per_formula_unit": 1.1, "formation_energy_with_spin_orbit_eV_per_atom": -0.258, "band_gap_with_spin_orbit_eV": 0.0, "states_at_fermi_level_with_spin_orbit_per_eV_per_atom": 0.19, "dimensions_of_bonding": 3, "is_polar": false, "nearest_neighbours_Å": {"Fe–B": 2.1, "Nb–Fe": 2.55, "Hf–B": 2.56}, "neighbours": {"Hf": "3 B (1 at 2.56 and 2 at 2.67 Å), 10 Fe (2 at 2.69 and 8 at 2.76 Å), 2 Hf at 3.00 Å and 2 Nb at 3.26 Å", "Nb": "8 Fe at 2.55 Å, 2 Nb at 3.00 Å and 4 Hf at 3.26 Å", "Fe1": "4 B at 2.10 Å, 4 Fe at 2.51 Å and 4 Hf at 2.69 Å", "Fe2": "2 B at 2.11 Å (91° apart), 6 Fe at 2.51 to 3.00 Å, 2 Nb at 2.55 Å and 4 Hf at 2.76 Å", "B": "6 Fe (2 at 2.10 and 4 at 2.11 Å) and 3 Hf (1 at 2.56 and 2 at 2.67 Å)"}, "lowest_mixture_of_other_formulas": [{"formula": "HfFe5", "space_group": "F-43m", "share_of_atoms": 0.4, "formation_energy_eV_per_atom": -0.133, "structure_is_by_analogy": true}, {"formula": "HfFe2", "space_group": "Fd-3m", "share_of_atoms": 0.25, "formation_energy_eV_per_atom": -0.256, "structure_is_from": "the Materials Project"}, {"formula": "NbB", "space_group": "Cmcm", "share_of_atoms": 0.2, "formation_energy_eV_per_atom": -0.851, "structure_is_from": "the Materials Project"}, {"formula": "HfB2", "space_group": "P6/mmm", "share_of_atoms": 0.15, "formation_energy_eV_per_atom": -1.07, "structure_is_from": "the Materials Project"}], "energy_above_that_mixture_meV_per_atom": 194}, "notes_on_the_results": {"notes": ["The formation energy is relative to hcp Hf, bcc Nb, ferromagnetic bcc Fe and α-rhombohedral B.", "The magnetic order is undecided, since the lowest states are too close to rank with confidence.", "It has no gap, as the valence and conduction bands overlap, by at least 0.62 eV.", "With spin–orbit coupling it has no gap, as the valence and conduction bands, of both spins together, overlap by at least 0.32 eV. Without it there is none, as they overlap by at least 0.38 eV. The two overlaps come from different k-points, so a change in them needn't all be the coupling's."]}, "run_times": {"relaxation_and_ground_state": ["The learned potential PET-OMat, first guess at the structure, which DFT may not use (20 atoms): 9 s on 4 vCPUs (AMD EPYC).", "r²SCAN single point, 6 runs (20 atoms): from 19 s (144 k-points, light settings) to 64 s (144 k-points, spin-polarised, light settings) on 4 vCPUs (Intel Xeon), summing to 4.0 min.", "r²SCAN single point, 12 runs (spin-polarised): from 11 s (20 atoms, 112 k-points, light settings) to 87 s (40 atoms, 72 k-points, light settings) on 16 vCPUs, summing to 9.2 min.", "r²SCAN relaxation, 5 runs: from 34 s (20 atoms, 162 k-points, 5 steps) to 7.1 min (40 atoms, 72 k-points, spin-polarised, 14 steps) on 16 vCPUs (Intel Xeon), summing to 14 min.", "r²SCAN single point (20 atoms, 112 k-points, spin-polarised, light settings): 94 s on 4 vCPUs (Intel Xeon).", "r²SCAN single point (20 atoms, 144 k-points, spin-polarised, light settings): 39 s on 16 vCPUs (Intel Xeon).", "r²SCAN single point with band energies, 3 runs (20 atoms, 352 k-points, spin-polarised): from 61 s (bands at 106 k-points) to 2.5 min (bands at 315 k-points) on 16 vCPUs (Intel Xeon), summing to 4.8 min.", "r²SCAN single point with density of states (20 atoms, 108 k-points, 864-point k-mesh for the density of states, spin-polarised): 32 s on 16 vCPUs (Intel Xeon).", "r²SCAN+SOC single point with density of states (20 atoms, 108 k-points, 864-point k-mesh for the density of states): 3.6 min on 16 vCPUs (Intel Xeon).", "r²SCAN+SOC single point with band energies (20 atoms, 108 k-points, bands at 21 k-points): 1.7 min on 16 vCPUs (Intel Xeon).", "Together these used 9.6 vCPU-hours."]}}